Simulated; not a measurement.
{"title": "On MgF₂(110), one Mg atom takes 2 NMe₃", "sort": "ligand addition", "process": "A model of a step in thermal atomic layer etching. Materials and reagents are varied systematically, so this pair needn't be a known or workable etch.", "surface": "MgF₂(110). The reacting atom is one of the top Mg atoms, chosen for its low coordination. It starts with 5 F as neighbours, of which no F is terminal.", "notation": "Each energy is that of its equation's right side less the left, so it's negative where energy is released. What isn't in square brackets is a gas. NMe₃ is trimethylamine.", "series": [{"series": "On fluorides and fluorinated surfaces, a metal atom takes 2 NMe₃", "what_changes": "the surface", "here": "MgF₂(110)"}, {"series": "On MgF₂(110), one Mg atom takes 2 of a neutral base", "what_changes": "the ligand", "here": "NMe₃"}, {"series": "On MgF₂(110), one Mg atom takes one NMe₃ after another", "what_changes": "their number", "here": 2}], "method": {"slab": "The slab was cut from the crystal, at r²SCAN+rVV10's lattice, as a stoichiometric and nonpolar one whose ending the learned potential PET-MAD chose. Both its sides were relaxed in r²SCAN+rVV10 before its lowest atoms were held. For this record DFT relaxed all but the 40 held atoms of the slab's 144 (Mg₄₈F₉₆), in a periodic cell of 13.02 by 13.78 Å at 62° (1.58 nm²) that is 30 Å high.", "dft": "Plane-wave PAW DFT in our DFT code, with a cutoff of 570 eV (around which the plane waves fade out), the Γ point alone, Gaussian smearing of 0.02 eV and a dipole correction. Each gas is one molecule in a box, at the same cutoff. Structures were converged on r²SCAN+rVV10's own forces, to 0.03 eV/Å unless a doubt says otherwise, by our optimiser, in which a learned potential only chooses the next point. Each energy is then a single point with a search for lower electronic states, magnetic ones included. The values in HSE06-D3(BJ), rev-vdW-DF2, RPBE and ωB97M-V are such single points on r²SCAN+rVV10's structures, and not those methods' own minima or saddles. RPBE has no dispersion term, so can put a state that dispersion binds, as it does a large adsorbed molecule, far too high.", "search": "Each changed surface was searched with the potential PET-MAD-S 1.6, learned from r²SCAN without spin, with D3(BJ) added, in 144 to 528 relaxations from random starts, short hot dynamics, ligands placed anew and hops of anions. Only forms in which every ligand is whole and bonded to the reacting atom, and no other metal atom has moved by over 1.6 Å, were counted. Those counts include a deeper search, from new starts and with more moves of anions, for the surface without its Mg atom and 2 F. The vacancy was also searched without the limit on moves. Molecules' shapes and spins were searched with the learned potential OrbMol-v2. DFT relaxed the lowest one or few of each, and its own lowest is given. A lower form may exist.", "crystal": "The bulk crystal is MgF₂ in the space group P4_2/mnm, relaxed in r²SCAN+rVV10, with a 5×5×7 mesh of k-points."}, "known_errors": ["This sort of step hasn't been checked against measurements on surfaces.", "A search with twice the effort and another seed led DFT to a form of one of the changed surfaces over 0.1 eV lower in 11 of 46 repeated cases (by up to 1.33 eV). Those repeats were made without any deeper search. On halides, slabs with 1.5 to 2.1 times the atoms changed 12 cases' energies by 0.076 eV on average (2.1% of their mean size), and by at most 0.22. VASP, on the same structures and where it found the same total moments, changed 26 cases' energies by 0.035 eV on average (1.3% of their mean size), and by at most 0.18. A finer k-mesh changed 24 cases' energies by 0.007 eV on average (0.2% of their mean size), and by at most 0.08.", "With two or more ligands on the atom, one search alone can miss a far lower form. ", "Molecules and crystals passed our check of the changes between like cases, against measured or tabulated enthalpies, which include the vibrations that these energies lack. r²SCAN+rVV10's mean errors, with their shares of the enthalpies' mean size, were 0.17 eV (5%) for 19 sublimations of halides, 0.10 eV (9%) for 13 gaseous dimers and adducts, 0.31 eV (33%) for 9 gas reactions that each exchange two to four F for Cl (half of it from InF₃ alone) and 0.33 eV (35%) for 4 reactions that form gaseous acetylacetonates. In the first two groups its values mostly lie above the enthalpies. On r²SCAN+rVV10's structures the four shares were 4, 8, 50 and 52% in HSE06-D3(BJ); 11, 10, 39 and 46% in rev-vdW-DF2; 43, 42, 41 and 53% in RPBE; 4, 5, 35 and 24% in ωB97M-V.", "Energies are electronic ones, extrapolated to no smearing, with no zero-point, thermal or entropy terms and no spin–orbit coupling. They hold for this slab and coverage, and the slab's size wasn't varied for this case.", "These are differences between minima. No barrier was calculated, nor any decomposition of the ligands, and each gas is the one written molecule, though some would condense or form larger ones."], "values": [{"quantity": "energy for the atom to leave as its plain halide", "definition": "[the starting surface] → [the surface without its Mg atom and 2 F] + MgF₂", "eV": {"r²SCAN+rVV10": 6.21, "HSE06-D3(BJ)": 5.95, "rev-vdW-DF2": 5.42, "RPBE": 4.37, "ωB97M-V": 5.95}, "agreement": "The 4 methods with dispersion agree on the sign, and span 0.79 eV, or 13% of r²SCAN+rVV10's value. RPBE, without dispersion, has the same sign as r²SCAN+rVV10."}, {"quantity": "energy of the whole removal from this site", "definition": "[the starting surface] + 2 NMe₃ → [the surface without its Mg atom and 2 F] + MgF₂(NMe₃)₂", "eV": {"r²SCAN+rVV10": 3.63, "HSE06-D3(BJ)": 3.5, "rev-vdW-DF2": 3.14, "RPBE": 2.72, "ωB97M-V": 3.46}, "agreement": "The 4 methods with dispersion agree on the sign, and span 0.49 eV, or 13% of r²SCAN+rVV10's value. RPBE, without dispersion, has the same sign as r²SCAN+rVV10."}, {"quantity": "energy of the vacancy's healing", "definition": "[the surface without its Mg atom and 2 F] → [the surface without its Mg atom and 2 F, with its other metal atoms free to change sites]", "eV": {"HSE06-D3(BJ)": -0.99, "rev-vdW-DF2": -1.0, "RPBE": -0.99, "ωB97M-V": -1.03}}, {"quantity": "energy of the whole removal from the bulk crystal", "definition": "[one Mg atom's share of the bulk crystal] + 2 NMe₃ → MgF₂(NMe₃)₂", "eV": {"r²SCAN+rVV10": 1.8, "HSE06-D3(BJ)": 1.78, "rev-vdW-DF2": 1.53, "RPBE": 1.39, "ωB97M-V": 1.69}, "agreement": "The 4 methods with dispersion agree on the sign, and span 0.27 eV, or 15% of r²SCAN+rVV10's value. RPBE, without dispersion, has the same sign as r²SCAN+rVV10."}], "notes": ["In 144 relaxations, from the site as it was prepared, the potential found no minimum for the Mg atom with 2 NMe₃ on it, or for a state on the way to it. Most often a ligand was no longer bonded to the reacting atom. So the values that need it aren't given.", "The energies of leaving and removal are to the vacancy at the atom's own site. Adding the energy of healing gives them once its neighbours have moved."], "states": {"about": "All of these are r²SCAN+rVV10's, unless a key names another method. An atom's number is its place in the cell, and a bonded neighbour is any atom within about 1.3 times the sum of the covalent radii. A slab's gap and edges are those of the whole thin slab at its k-points, surface states and underside included, so they aren't the material's own. Where a molecule has no bound empty level, its LUMO is a state of its box. The dipole is the whole cell's, and is positive where its positive end is on top. Numbers differ from state to state. Positions are those of the reacting atom, its ligands and their bonded neighbours, or of the atoms around a vacancy, with the vacuum along +z.", "each": [{"state": "the starting surface", "formula": "Mg₄₈F₉₆", "bonded_neighbours_Å": {"Mg47": "F111 1.91, F96 1.96, F128 1.96, F121 1.96, F118 1.96"}, "bonds_that_tie_it_to_the_surface_Å": {"Mg47": [1.91, 1.96, 1.96, 1.96, 1.96]}, "bader_charges_e": {"Mg47": 1.8}, "gap_eV": {"r²SCAN+rVV10": 6.8, "HSE06-D3(BJ)": 8.13}, "band_edges_from_the_vacuum_eV": {"r²SCAN+rVV10": {"highest_filled": -9.19, "lowest_empty": -2.39}, "HSE06-D3(BJ)": {"highest_filled": -10.33, "lowest_empty": -2.2}}, "dipole_e_Å": 0.01, "positions_Å": "Mg47 3.25 3.04 13.72; F96 2.03 4.55 13.90; F111 3.25 3.04 11.81; F118 4.48 1.52 13.90; F121 4.49 4.55 13.90; F128 2.03 1.52 13.91"}, {"state": "the surface with 1 NMe₃ on its Mg atom", "formula": "Mg₄₈C₃H₉NF₉₆", "bonded_neighbours_Å": {"Mg47": "F128 1.99, F96 1.99, F121 2.00, F118 2.00, F111 2.08, N145 2.27"}, "bonds_that_tie_it_to_the_surface_Å": {"Mg47": [1.99, 1.99, 2.0, 2.0, 2.08]}, "ligands'_bonds_to_metal_atoms_Å": ["NMe₃: N145–Mg47 2.27"], "rise_from_its_starting_place_Å": 0.27, "bader_charges_e": {"Mg47": 1.78, "N145": -1.12, "sum over the ligands": 0.04}, "gap_eV": {"r²SCAN+rVV10": 5.33, "HSE06-D3(BJ)": 6.25}, "dipole_e_Å": 0.51}, {"state": "NMe₃", "formula": "C₃H₉N", "bader_charges_e": {"N1": -1.03}}, {"state": "the surface without its Mg atom and 2 F", "formula": "Mg₄₇F₉₄", "other_starts_relaxed_by_dft_lie_higher_by_eV": [0.09, 0.3], "bonded_neighbours_Å": {"F109": "Mg31 1.88, Mg29 1.89", "F94": "Mg47 1.87, Mg22 1.88", "F116": "Mg46 1.85, Mg34 1.88", "F125": "Mg20 1.86, Mg46 1.88", "Mg47": "F94 1.87, F131 1.89, F112 1.94, F97 2.03, F121 2.07", "Mg36": "F130 1.87, F131 1.88, F117 1.92, F119 2.04, F118 2.06", "Mg22": "F94 1.88, F127 1.89, F96 1.94, F126 1.98, F95 2.09", "Mg20": "F125 1.86, F133 1.90, F124 1.94, F126 1.99, F93 2.02"}, "gap_eV": {"r²SCAN+rVV10": 6.23, "HSE06-D3(BJ)": 7.53}, "dipole_e_Å": 0.28, "positions_Å": "Mg20 -0.02 1.34 13.72; Mg22 0.05 4.73 13.71; Mg36 6.48 4.38 13.76; Mg47 3.29 5.99 13.79; F94 1.91 4.73 13.98; F109 3.29 3.06 11.81; F116 4.62 1.34 13.96; F125 1.82 1.34 13.99"}, {"state": "MgF₂(NMe₃)₂", "formula": "MgC₆H₁₈N₂F₂", "bonded_neighbours_Å": {"Mg1": "F3 1.80, F2 1.80, N17 2.15, N4 2.15"}, "bader_charges_e": {"Mg1": 1.75, "F2": -0.9, "F3": -0.9, "N4": -1.13, "N17": -1.13}, "homo_lumo_gap_eV": {"r²SCAN+rVV10": 6.26, "HSE06-D3(BJ)": 6.75}, "positions_Å": "Mg1 7.55 9.83 8.87; F2 7.35 10.78 7.35; F3 6.61 9.21 10.27; N4 9.00 11.06 9.90; C5 8.11 12.17 10.29; C6 10.06 11.56 9.01; C7 9.56 10.42 11.09; H8 7.68 12.62 9.40; H9 8.67 12.94 10.85; H10 7.32 11.78 10.92; H11 10.65 12.34 9.51; H12 10.72 10.74 8.74; H13 9.60 11.96 8.11; H14 8.74 10.00 11.68; H15 10.23 9.62 10.79; H16 10.13 11.14 11.70; N17 8.31 7.98 8.07; C18 7.06 7.48 7.45; C19 8.76 7.05 9.10; C20 9.32 8.17 7.03; H21 6.30 7.37 8.23; H22 7.23 6.51 6.97; H23 6.72 8.20 6.71; H24 8.94 6.05 8.68; H25 8.01 6.99 9.88; H26 9.70 7.41 9.53; H27 9.53 7.23 6.50; H28 10.25 8.52 7.49; H29 8.98 8.92 6.32"}, {"state": "MgF₂", "formula": "MgF₂", "bonded_neighbours_Å": {"Mg1": "F3 1.74, F2 1.74"}, "bader_charges_e": {"Mg1": 1.78, "F3": -0.89}}, {"state": "the surface without its Mg atom and 2 F, with its other metal atoms free to change sites", "formula": "Mg₄₇F₉₄", "bonded_neighbours_Å": {"Mg22": "F95 1.91, F110 1.92, F120 1.97, F117 1.98, F127 1.99", "F110": "Mg22 1.92, Mg29 1.98, Mg31 1.99", "F117": "Mg46 1.95, Mg22 1.98, Mg34 2.05", "F95": "Mg22 1.91, Mg47 1.91", "F127": "Mg46 1.99, Mg22 1.99, Mg20 2.01", "F120": "Mg22 1.97, Mg47 1.97, Mg36 1.98", "Mg20": "F94 1.87, F133 1.90, F126 1.96, F93 2.01, F127 2.01", "Mg24": "F97 1.87, F128 1.90, F100 1.96, F99 2.01, F98 2.01"}, "gap_eV": {"r²SCAN+rVV10": 6.66, "HSE06-D3(BJ)": 7.96}, "dipole_e_Å": 0.46}]}, "run_times": ["r²SCAN+rVV10 relaxation in our DFT code, with the learned potential PET-MAD choosing the steps, 6 runs (141 to 157 atoms): 34 to 161 s each on 16 vCPUs (AMD EPYC, Intel Xeon).", "r²SCAN+rVV10 single point in our DFT code, with a search for lower electronic states, 6 runs (141 to 157 atoms): 56 to 152 s each on 16 vCPUs (AMD EPYC).", "search for low forms with the learned potential PET-MAD and D3(BJ), 6 runs (141 to 157 atoms): 947 to 3,923 s each on 16 vCPUs (AMD EPYC, Intel Xeon).", "search for low forms with the learned potential PET-MAD and D3(BJ) (144 atoms): 3,133 s on 32 vCPUs (AMD EPYC).", "rev-vdW-DF2 single point in our DFT code, with a search for lower electronic states, 4 runs (141 to 157 atoms): 37 to 100 s each on 16 vCPUs (AMD EPYC, Intel Xeon).", "RPBE single point in our DFT code, with a search for lower electronic states, 4 runs (141 to 157 atoms): 31 to 97 s each on 16 vCPUs (AMD EPYC, Intel Xeon).", "HSE06-D3(BJ) single point in our DFT code, with a search for lower electronic states (144 atoms): 17 s on one H100.", "ωB97M-V single point in our DFT code, with a search for lower electronic states, 3 runs (141 to 144 atoms): 32 to 34 s each on one H200.", "HSE06-D3(BJ) single point in our DFT code, with a search for lower electronic states (157 atoms): 1,217 s on 16 vCPUs (Intel Xeon).", "ωB97M-V single point in our DFT code, with a search for lower electronic states (157 atoms): 2,918 s on 16 vCPUs (Intel Xeon).", "search for a molecule's low forms with the learned potential OrbMol-v2, 3 runs (3 to 29 atoms): 15 to 78 s each on 8 vCPUs (AMD EPYC, Intel Xeon).", "r²SCAN+rVV10 relaxation of a molecule in our DFT code, with the learned potential OrbMol-v2 choosing the steps, 3 runs (3 to 29 atoms): 17 to 44 s each on 16 vCPUs (AMD EPYC).", "r²SCAN+rVV10 single point of a molecule in our DFT code, with a search for lower electronic states, 2 runs (3 to 13 atoms): 31 to 40 s each on 8 vCPUs (AMD EPYC).", "rev-vdW-DF2 single point of a molecule in our DFT code, with a search for lower electronic states, 2 runs (3 to 13 atoms): 17 to 22 s each on 8 vCPUs (AMD EPYC).", "RPBE single point of a molecule in our DFT code, with a search for lower electronic states, 2 runs (3 to 13 atoms): 11 to 12 s each on 8 vCPUs (AMD EPYC).", "HSE06-D3(BJ) single point of a molecule in our DFT code, with a search for lower electronic states, 2 runs (3 to 13 atoms): 21 to 30 s each on 8 vCPUs (AMD EPYC).", "ωB97M-V single point of a molecule in our DFT code, with a search for lower electronic states, 2 runs (3 to 13 atoms): 62 to 89 s each on 8 vCPUs (AMD EPYC).", "HSE06-D3(BJ) single point in our DFT code, with a search for lower electronic states, 2 runs (141 atoms): 14 to 17 s each on one H200.", "r²SCAN+rVV10 single point of a molecule in our DFT code, with a search for lower electronic states (29 atoms): 78 s on 16 vCPUs (AMD EPYC 9755).", "rev-vdW-DF2 single point of a molecule in our DFT code, with a search for lower electronic states (29 atoms): 46 s on 16 vCPUs (Intel Xeon).", "RPBE single point of a molecule in our DFT code, with a search for lower electronic states (29 atoms): 26 s on 16 vCPUs (Intel Xeon).", "HSE06-D3(BJ) single point of a molecule in our DFT code, with a search for lower electronic states (29 atoms): 83 s on 16 vCPUs (AMD EPYC).", "ωB97M-V single point of a molecule in our DFT code, with a search for lower electronic states (29 atoms): 167 s on 16 vCPUs (AMD EPYC).", "r²SCAN+rVV10 single point of the bulk crystal in our DFT code, with a search for lower electronic states (6 atoms): 4 s on 16 vCPUs (AMD EPYC).", "rev-vdW-DF2 single point of the bulk crystal in our DFT code, with a search for lower electronic states (6 atoms): 4 s on 16 vCPUs (AMD EPYC).", "RPBE single point of the bulk crystal in our DFT code, with a search for lower electronic states (6 atoms): 3 s on 16 vCPUs (AMD EPYC).", "HSE06-D3(BJ) single point of the bulk crystal in our DFT code, with a search for lower electronic states (6 atoms): 53 s on 16 vCPUs (AMD EPYC).", "ωB97M-V single point of the bulk crystal in our DFT code, with a search for lower electronic states (6 atoms): 18 s on one H200."]}